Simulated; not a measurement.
{"formula": "In3Sn2", "space_group": "Immm", "property": "Bader charges", "method": {"name": "r²SCAN, with Bader's analysis of the density", "program": "our DFT code", "known_error": "In our tests on over 100 crystals, our DFT code's and VASP's mean charges of an element differed by 0.01 e in the median, and by about 0.3 e at most, in perchlorates, where our DFT code's match a calculation with all the electrons."}, "notes": ["A Bader charge is not an oxidation state: in a salt it's usually smaller, and in an alloy it also counts how the atoms share the space.", "Our own script averages the atoms' charges, and gives any maximum of the density on a bond between two like atoms of a non-metal or metalloid to those atoms.", "Electrons between the atoms, as in an electride, count as an atom's unless the density has a maximum there.", "The values leave out spin–orbit coupling.", "The remaining notes are on the crystal's structure and ground state.", "r²SCAN puts grey tin, the reference for Sn, about 0.1 eV per atom too far below white tin, the metal (against the real difference in Mehl et al., arXiv:2010.07168). So a metal's formation energy can be about 0.1 eV too high for each Sn atom, as our fit to measured intermetallics also finds, with a wide scatter. That changes its energy above the hull only where elemental Sn is a competing phase."], "values": {"mean_charges_e": {"In": 0.07, "Sn": -0.11}, "mean_basin_volumes_Å3": {"In": 25.8, "Sn": 28.5}}, "structure": {"cell": {"a": 3.207, "b": 5.271, "c": 15.901}, "sites": [["In", "2a", 0, 0, 0], ["In", "4i", 0, 0, 0.1966], ["Sn", "4i", 0, 0, 0.3978]], "relaxed_in": "r²SCAN", "starting_structure": "a calculated one from the Alexandria database"}, "ground_state": {"method": "r²SCAN", "program": "our DFT code", "energy_above_hull_meV_per_atom": 101, "magnetic_order": "none"}, "run_times": {"this_property": ["Our DFT code, r²SCAN single point with Bader charges (5 atoms, 675 k-points): 13 s on 4 vCPUs (AMD EPYC)."]}}